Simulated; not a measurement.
{"formula": "CaAgAl", "space_group": "Pnma", "property": "relaxed structure and formation energy", "method": {"name": "r²SCAN", "program": "dft", "known_error": "On alloys and other crystals with few anions or none in our tests, it missed measured formation enthalpies by 0.05 eV per atom and volumes by 1.5% on average. Its competing phases and elements may have used one too. Put on one zero, their energies agreed within 0.13 meV per atom in nine of ten, but about one magnetic run in fifty ended in another state."}, "notes": ["A learned potential took the relaxation's first steps, and DFT finished it. No distortion of lower symmetry was looked for, except any that an order of spins or orbitals brings, so the crystal may be unstable against one.", "The hull is built from a list of measured and predicted phases of these elements, in the same method. Most of those were relaxed by a learned potential and then loosely by DFT, which in a few left the potential's cell as it was.", "In our tests the cohesive energies of 22 transition metals missed by 0.4 eV per atom on average, and a compound carries its elements' errors in proportion.", "The states at the Fermi level are averaged over about 0.1 eV.", "The formation energy is relative to fcc Ca, fcc Ag and fcc Al.", "Our list of phases has no other structure of this formula, so none was compared."], "structure": {"cell": {"a": 7.279, "b": 4.518, "c": 8.058}, "sites": [["Ca", "4c", 0.0234, 0.25, 0.1781], ["Ag", "4c", 0.2833, 0.25, 0.871], ["Al", "4c", 0.1411, 0.25, 0.5567]], "relaxed_in": "r²SCAN", "before_relaxation": {"source": "a calculated one from the Open Quantum Materials Database", "space_group": "Pnma", "cell": {"a": 7.354, "b": 4.567, "c": 7.97}, "sites": [["Ca", "4c", 0.0161, 0.25, 0.1835], ["Ag", "4c", 0.2887, 0.25, 0.8817], ["Al", "4c", 0.152, 0.25, 0.5637]]}}, "values": {"formation_energy_eV_per_atom": -0.341, "energy_above_hull_meV_per_atom": 2, "cohesive_energy_eV_per_atom": 3.19, "band_gap_eV": 0.0, "states_at_fermi_level_per_eV_per_atom": 0.32, "unenhanced_sommerfeld_coefficient_mJ_per_K2_per_mol_of_atoms": 0.75, "density_g_per_cm3": 4.38, "volume_Å3_per_atom": 22.08, "magnetic_order": "none", "dimensions_of_bonding": 3, "is_polar": false, "nearest_neighbours_Å": {"Ag–Al": 2.67, "Ca–Ag": 3.08}, "neighbours": {"Ca": "5 Ag (2 at 3.08, 1 at 3.11 and 2 at 3.20 Å), 6 Al at 3.17 to 3.47 Å and 4 Ca (2 at 3.67 and 2 at 3.82 Å)", "Ag": "4 Al (1 at 2.67, 1 at 2.74 and 2 at 2.76 Å) and 5 Ca (2 at 3.08, 1 at 3.11 and 2 at 3.20 Å)", "Al": "4 Ag (1 at 2.67, 1 at 2.74 and 2 at 2.76 Å), 6 Ca at 3.17 to 3.47 Å and 2 Al at 3.19 Å [distorted cuboctahedron]"}, "lowest_mixture_of_other_formulas": [{"formula": "Ca2AgAl3", "space_group": "P6_3/mmc", "share_of_atoms": 0.5, "formation_energy_eV_per_atom": -0.367, "structure_is_from": "Alexandria"}, {"formula": "Ca2Ag3Al", "space_group": "P6_3/mmc", "share_of_atoms": 0.5, "formation_energy_eV_per_atom": -0.317, "structure_is_from": "Alexandria"}], "energy_above_that_mixture_meV_per_atom": 2}, "notes_on_the_results": {"notes": ["The relaxed crystal is itself among the listed phases, one built by analogy with a form of CaAuAl.", "No lower state came from starting with parallel spins."]}, "run_times": {"relaxation_and_ground_state": ["The learned potential PET-MAD, first guess at the structure, which DFT may not use (12 atoms): 15 s on 4 vCPUs (AMD EPYC).", "r²SCAN single point, 5 runs (12 atoms): from 12 s (128 k-points, light settings) to 23 s (128 k-points, spin-polarised, light settings) on 4 vCPUs (AMD EPYC), summing to 96 s.", "r²SCAN relaxation (12 atoms, 144 k-points, 5 steps): 12 s on 16 vCPUs (AMD EPYC).", "r²SCAN single point with band energies (12 atoms, 168 k-points, bands at 170 k-points): 11 s on 16 vCPUs (AMD EPYC).", "Together these used 14 vCPU-minutes."]}}